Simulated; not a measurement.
{"formula": "GaCrBr2F", "space_group": "P4/mmm", "property": "band gap", "method": {"name": "HSE06, without phonons or spin–orbit coupling", "program": "dft", "known_error": "In our tests on 44 magnetic insulators of 3d metals, HSE06 missed the measured gap, mostly an edge of absorption, by 0.7 eV on average, and was usually too wide."}, "notes": ["Whether the gap is direct is judged in the zone of the magnetic cell, which is twice as large as the crystal's primitive cell and folds its bands.", "HSE06 can hold up moments and open a false gap in a compound that is really a metal, as many with one d electron or a mixed valence are.", "The remaining notes are on the crystal's structure and ground state.", "r²SCAN+U can choose the wrong magnetic order, or give one to a crystal that really has none."], "caution": "The crystal's structure or ground state is in some doubt; see the notes after the results.", "values": {"band_gap_eV": 0.65, "gap_type": "indirect", "least_direct_gap_eV": 2.1, "sizes_of_the_largest_moments_within_atomic_spheres_μB": {"Cr": 3.06}}, "structure": {"cell": {"a": 5.428, "c": 3.891}, "sites": [["Ga", "1a", 0, 0, 0], ["Cr", "1d", 0.5, 0.5, 0.5], ["Br", "2e", 0, 0.5, 0.5], ["F", "1c", 0.5, 0.5, 0]], "relaxed_in": "r²SCAN+U (U = 1 eV on Cr)", "starting_structure": "a calculated one from the Alexandria database"}, "ground_state": {"method": "r²SCAN+U", "program": "dft", "energy_above_hull_meV_per_atom": 107, "band_gap_eV": 0.0, "magnetic_order": "antiferromagnetic"}, "notes_on_the_results": {"notes": ["The structure was relaxed as a metal's, since r²SCAN+U leaves it no gap.", "The remaining notes are on the crystal's structure and ground state.", "The Cr ions lie on a symmetry axis and, by a rough count from the net moment, may have their d level partly filled, and no run started from a Jahn–Teller distortion that alternates from ion to ion. So r²SCAN+U could have missed a gap that needs such a distortion, or an order of the orbitals or charges.", "The crystal comes out as a metal with its U, which suits insulators: a U favours moments, and an order of charges or orbitals that would open a gap can be missed."]}, "run_times": {"this_property": ["HSE06 single point with band energies, 3 runs (10 atoms, 64 k-points, spin-polarised): from 41 s (bands at 5 k-points) to 47 s (bands at 3 k-points) on 16 vCPUs (Intel Xeon), summing to 2.2 min.", "PBEsol+U single point, 2 runs (10 atoms, 18 k-points, spin-polarised): 6 to 9 s each on 4 vCPUs (Intel Xeon).", "PBEsol+U search for the lowest filling of the orbitals (10 atoms, 18 k-points, spin-polarised, light settings): 10 s on 4 vCPUs (Intel Xeon).", "Together these used 37 vCPU-minutes."]}}